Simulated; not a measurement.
{"formula": "CdBeS2", "space_group": "Pna2_1", "property": "point defect", "of": {"defect": "interstitial Be"}, "method": {"name": "HSE06 supercell at one k-point, with the atoms held where r²SCAN left them after a search in PBEsol, and corrected for its size", "program": "VASP 6.6.1, with our DFT code for the band gap and the permittivities, and pydefect 0.10.1 for the correction"}, "notes": ["Charges from +2 to −4 were calculated, in a supercell of 64 atoms whose images lie 11.8 Å apart. There, at one mean-value k-point, away from Γ, VASP relaxed 15 defect structures with PBEsol, and then, with r²SCAN, the best at each charge that the defect held. A relaxation stops, often at its first step in the second functional, once it is predicted to gain under 4 meV more in the first or 8 meV in the second, and that gain is counted. One that runs out of steps may have up to 50 meV left. The size correction (after Kumagai and Oba) uses a static permittivity of 8.5 to 9.1 by axis.", "Each charge's spin was chosen at a k-point that splits degenerate levels, and in PBEsol unless another came close there, so a higher one may be the true one. Only its likeliest places were calculated, so a lower one may have been missed. Only the nearest neighbours are listed, so longer bonds may be left out.", "The remaining notes are on the crystal's structure and ground state.", "The gap in r²SCAN is typically 20 to 30% too narrow, by our tests."], "caution": "Some of these results are doubtful; see the notes after them.", "values": {"host_band_gap_eV": 3.6, "stable_charges": [2, 1, 0, -1, -2], "transition_levels": [{"charges": "+2/+1", "above_valence_band_eV": 2.35, "below_conduction_band_eV": 1.24}, {"charges": "+1/0", "above_valence_band_eV": 2.89, "below_conduction_band_eV": 0.71}, {"charges": "0/-1", "above_valence_band_eV": 3.3, "below_conduction_band_eV": 0.29}, {"charges": "-1/-2", "above_valence_band_eV": 3.57, "below_conduction_band_eV": 0.03}]}, "structure": {"cell": {"a": 6.443, "b": 7.657, "c": 6.196}, "sites": [["Cd", "4a", 0.0892, 0.1223, 0], ["Be", "4a", 0.0707, 0.6257, 0.0008], ["S", "4a", 0.0502, 0.596, 0.6592], ["S", "4a", 0.1111, 0.1543, 0.5927]], "relaxed_in": "r²SCAN", "starting_structure": "a calculated one from the Alexandria database"}, "ground_state": {"method": "r²SCAN", "program": "our DFT code", "energy_above_hull_meV_per_atom": 31, "magnetic_order": "none"}, "notes_on_the_results": {"notes": ["VASP then ran HSE06 on five of the defect's structures and on the perfect cell, with the atoms held. Those are the states that were stable in r²SCAN or might become so, and the hybrid hasn't tested any other charge. The valence-band top is the perfect cell's highest level, moved by r²SCAN's step from its k-point to the true top, and the gap of 3.6 eV is HSE06's by our DFT code.", "As the Fermi level rises through the gap, the defect's charge goes from +2 to +1, then 0, then −1, then −2. (+2/+1) lies 2.35 eV above the valence-band top and 1.24 eV below the conduction-band bottom. (+1/0) lies 2.89 eV above the valence-band top and 0.71 eV below the conduction-band bottom. (0/−1) lies 3.30 eV above the valence-band top and 0.29 eV below the conduction-band bottom. (−1/−2) lies 3.57 eV above the valence-band top and 0.03 eV below the conduction-band bottom.", "Counting from the valence-band top, the study from r²SCAN's energies, in the same gap, has (+2/+1) at 2.33 eV; (+1/0) at 2.90 eV; (0/−1) at 3.26 eV.", "At a charge of +2, it has 3 S at 2.01 Å and 1 Be at 2.40 Å. At a charge of +1, with one unpaired electron and 70% of the atoms' spin on one Cd, one Be and one S, it has 3 S at 2.09 Å, 1 Cd at 2.37 Å and 1 Be at 2.53 Å. At a charge of 0, it has 2 S at 1.95 to 2.07 Å, 1 Cd at 2.27 Å and 1 Be at 2.34 Å, and one S atom has moved 0.8 Å away from it. At a charge of −1, with one unpaired electron and 64% of the atoms' spin on one Be and two Cd, it has 2 S at 1.97 to 2.12 Å, 2 Cd at 2.32 to 2.35 Å and 1 Be at 2.32 Å, and one S atom has moved 1.1 Å away from it. At a charge of −2, it has 2 S at 2.02 to 2.18 Å, 1 Be at 2.30 Å and 2 Cd at 2.32 to 2.35 Å, and one S atom has moved 1.1 Å away from it.", "That near the conduction-band bottom, and at so high a charge, (−1/−2) may not lie in the gap at all, given the error of the correction for the cell's size. At a charge of −1 or −2 the defect has more electrons than its kind usually holds. The extra electrons may be trapped on the host's atoms beside it, and no run shows whether they would be lower if trapped far away.", "HSE06 often makes so wide a gap too narrow, by a few tenths of an eV or, in the widest, by over 2 eV, so levels may lie further from one edge or both than is given, and one just inside the true gap may be missed."], "on_the_method": {"known_error": "This sort of defect wasn't checked systematically, but donors' levels deeper than 0.1 eV were 0.3 eV from measured ones on average, and anion vacancies' 0.5 eV."}}, "run_times": {"this_property": ["Our DFT code, r²SCAN single point (16 atoms, 36 k-points): 12 s on 4 vCPUs (AMD EPYC).", "Our DFT code, HSE06 single point (16 atoms, 3×3×3 k-mesh): 41 s on 16 vCPUs (AMD EPYC).", "Our DFT code, r²SCAN single point with band energies (16 atoms, 64 k-points, bands at 4 k-points): 17 s on 4 vCPUs (AMD EPYC).", "Our DFT code, r²SCAN DFPT Γ-point phonons, permittivity and Born charges with their ground state (16 atoms, 36 k-points, further k-points of its own for the field's response): 2.8 min on 4 vCPUs (Intel Xeon 6975P-C).", "pydefect, finite-size charge corrections, 23 runs: 2 to 3 s each on 4 vCPUs, summing to 50 s.", "Its runs, timed or not, include those on the perfect crystal, and the semilocal search for the defect's structures."]}}